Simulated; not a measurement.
{"formula": "SrSiO3", "space_group": "P2_1/c", "property": "Seebeck coefficient against doping and temperature", "of": {"carriers": "electrons"}, "method": {"name": "Boltzmann equation at a constant relaxation time, on r²SCAN's bands with spin–orbit coupling", "program": "The DFT code and BoltzTraP2 26.3.1", "known_error": "In our only tests with gaps over 1 eV in r²SCAN, on three oxides and TiCoSb, whose gaps reach 2.2 eV, it fell short of all 14 measured coefficients, typically by a third. Our checks add no k-points between the lines that a note describes, so a value can occasionally be off by several times what they show, above all where many bands cross near an edge, as in a supercell."}, "notes": ["Each mass is that of one parabolic band with as many electrons and the same conductivity or Seebeck coefficient.", "The values without an axis are for grains of all orientations side by side. In so low a symmetry the axes are the conductivity's principal ones, which are found anew at each doping and temperature.", "While one sign of carrier conducts, the coefficient depends on how the relaxation time changes with energy, and not on its length. The second set of values has scattering in proportion to the density of states, which in doped crystals missed measurements by more, nearly always falling short, and sometimes had the wrong sign.", "The highest power factor is sought among the dopings of 10¹⁷ to 10²¹ per cm³ that give the coefficient the carriers' own sign, and leave the Fermi level within 0.5 eV of the gap.", "Doping only moves the Fermi level in the static crystal's bands, which is crude at 10²¹ per cm³. Phonon drag and polarons are left out, and whether the crystal can be so doped or so heated isn't calculated.", "The remaining notes are on the crystal's structure and ground state.", "The measured crystal that matches it was made under high pressure, and may be only metastable at normal pressure.", "A real form can lie above another if it is made at high pressure or temperature. DFT can also misrank two forms, as r²SCAN puts rutile above anatase, and hcp Co above bcc.", "The gap in r²SCAN is typically 20 to 30% too narrow, by our tests."], "caution": "Some of these results are doubtful; see the notes after them.", "values": {"net_doping_per_cm3": [1e+18, 1e+19, 1e+20, 1e+21], "seebeck_coefficient_microvolt_per_K": {"300 K": [-388, -199, -61, null], "600 K": [-478, -283, -113, null], "900 K": [-531, -335, -153, null]}, "seebeck_coefficient_with_scattering_by_density_of_states_microvolt_per_K": {"300 K": [-343, -159, -40, null], "600 K": [-431, -238, -78, null], "900 K": [-482, -287, -111, null]}, "seebeck_coefficient_by_axis_microvolt_per_K": {"best conducting": {"300 K": [-388, -199, -62, null], "600 K": [-478, -283, -113, null], "900 K": [-532, -335, -153, null]}, "second": {"300 K": [-388, -198, -61, null], "600 K": [-478, -283, -113, null], "900 K": [-531, -334, -153, null]}, "third": {"300 K": [-388, -199, -61, null], "600 K": [-478, -283, -113, null], "900 K": [-531, -334, -153, null]}}, "conductivity_over_relaxation_time_1e18_per_ohm_m_s": {"300 K": [0.063, 0.63, 6.0, null], "600 K": [0.062, 0.61, 5.9, null], "900 K": [0.06, 0.6, 5.8, null]}, "conductivity_over_relaxation_time_by_axis_1e18_per_ohm_m_s": {"best conducting": {"300 K": [0.066, 0.65, 6.3, null], "600 K": [0.064, 0.64, 6.2, null], "900 K": [0.063, 0.63, 6.1, null]}, "second": {"300 K": [0.063, 0.63, 6.0, null], "600 K": [0.061, 0.61, 5.9, null], "900 K": [0.06, 0.59, 5.8, null]}, "third": {"300 K": [0.061, 0.6, 5.8, null], "600 K": [0.059, 0.59, 5.7, null], "900 K": [0.058, 0.57, 5.6, null]}}, "fermi_level_above_the_conduction_band_bottom_eV": {"300 K": [-0.05, 0.02, 0.17, null], "600 K": [-0.16, -0.03, 0.16, null], "900 K": [-0.29, -0.1, 0.13, null]}, "conductivity_mass_in_electron_masses": {"300 K": [0.45, 0.45, 0.47, null], "600 K": [0.46, 0.46, 0.47, null], "900 K": [0.47, 0.47, 0.48, null]}, "seebeck_mass_in_electron_masses": {"300 K": [0.44, 0.44, 0.45, null], "600 K": [0.44, 0.44, 0.45, null], "900 K": [0.45, 0.45, 0.45, null]}, "highest_power_factor_over_relaxation_time_1e10_W_per_m_K2_s": {"300 K": 2.8, "600 K": 7.7, "900 K": 14}, "doping_at_that_power_factor_per_cm3": {"300 K": 3e+19, "600 K": 7e+19, "900 K": 1e+20}, "seebeck_coefficient_at_that_power_factor_microvolt_per_K": {"300 K": -130, "600 K": -132, "900 K": -137}, "gap_of_these_bands_eV": 5.48}, "structure": {"cell": {"a": 7.476, "b": 6.079, "c": 13.487, "beta": 117}, "sites": [["Sr", "4e", 0.2151, 0.0994, 0.1256], ["Sr", "4e", 0.2565, 0.5907, 0.3404], ["Si", "4e", 0.1586, 0.0881, 0.4081], ["Si", "4e", 0.4505, 0.6498, 0.1183], ["O", "4e", 0.0122, 0.6163, 0.8529], ["O", "4e", 0.0564, 0.176, 0.8997], ["O", "4e", 0.3072, 0.0898, 0.3441], ["O", "4e", 0.318, 0.0596, 0.5422], ["O", "4e", 0.3979, 0.629, 0.5471], ["O", "4e", 0.4333, 0.6737, 0.2312]], "relaxed_in": "r²SCAN", "starting_structure": "a measured one from the Crystallography Open Database"}, "ground_state": {"method": "r²SCAN", "program": "dft", "energy_above_hull_meV_per_atom": 26, "magnetic_order": "none"}, "notes_on_the_results": {"notes": ["The bands have a gap of 5.48 eV, against a gap of 5.48 eV without spin–orbit coupling.", "The sums count the calculated bands' states within 1.2 eV of the band edges, with BoltzTraP2's limit on the Fermi function's argument (fd._FD_XMAX) set to 60. For the second set, our script finds the mean squared velocity at each energy in bins of 0.005 meV, on up to eight randomly shifted k-meshes.", "BoltzTraP2 interpolated the bands from 508 k-points that symmetry leaves distinct, and misses further points near the edges by about 1 meV. The crystal's lattice planes lie up to 12.0 Å apart, so each k-point near a band edge was put on a line of 16 across the zone, at right angles to those planes. As a check, the sums were repeated with lines of half as many, and with a Fourier series that is smoother from one line to the next, each time with other random shifts. That changes the given tables of Seebeck coefficients and conductivities by 1% or less, with a coefficient's size taken as at least 86 μV/K and at most 500.", "A null Seebeck coefficient at one doping is where the Fermi level would lie over 0.5 eV beyond the gap, which wasn't calculated.", "The remaining notes are on the crystal's structure and ground state.", "The crystal lies 26 meV per atom above another structure of this formula, a measured one (COD 2006166) in space group C2/c."]}, "run_times": {"this_property": ["r²SCAN+SOC single point with band energies, 3 runs (40 atoms, 18 k-points): from 48 s (bands at 28 k-points) to 1.9 min (bands at 74 k-points) on 16 vCPUs (AMD EPYC), summing to 3.7 min.", "r²SCAN+SOC single point with band energies, 3 runs (40 atoms, 18 k-points, bands at 137 k-points): 6.8 to 13 min each on 16 vCPUs (Intel Xeon), summing to 27 min.", "BoltzTraP2, band interpolation and Boltzmann transport, 3 runs (40 atoms, 26 bands): from 26 s (258 irreducible k-points) to 52 s (508 irreducible k-points) on 4 vCPUs (AMD EPYC), summing to 1.9 min.", "Together these used 8.4 vCPU-hours."]}}